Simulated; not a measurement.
{"formula": "Hf2Zr2Ni2In5", "space_group": "P2/m", "property": "Bader charges", "method": {"name": "r²SCAN, with Bader's analysis of the density", "program": "our DFT code", "known_error": "In our tests on over 100 crystals, our DFT code's and VASP's mean charges of an element differed by 0.01 e in the median, and by about 0.3 e at most, in perchlorates, where our DFT code's match a calculation with all the electrons."}, "notes": ["Sites are numbered by element in the order of the structure's list, and are given only where an element's atoms differ by 0.05 e or more.", "A Bader charge is not an oxidation state: in a salt it's usually smaller, and in an alloy it also counts how the atoms share the space.", "Our own script averages the atoms' charges, and gives any maximum of the density on a bond between two like atoms of a non-metal or metalloid to those atoms.", "Electrons between the atoms, as in an electride, count as an atom's unless the density has a maximum there.", "The values leave out spin–orbit coupling."], "values": {"mean_charges_e": {"Hf": 1.41, "Zr": 1.28, "Ni": -1.34, "In": -0.54}, "charges_of_unlike_sites_e": {"In1": -0.5, "In2": -0.54, "In3": -0.56}, "mean_basin_volumes_Å3": {"Hf": 15.6, "Zr": 16.2, "Ni": 16.7, "In": 24.9}}, "structure": {"cell": {"a": 7.451, "b": 3.306, "c": 9.002, "beta": 93.89}, "sites": [["Hf", "2m", 0.2985, 0, 0.5607], ["Zr", "2m", 0.3131, 0, 0.1534], ["Ni", "2n", 0.4269, 0.5, 0.3718], ["In", "1b", 0, 0.5, 0], ["In", "2n", 0.0399, 0.5, 0.3345], ["In", "2n", 0.3439, 0.5, 0.8566]], "relaxed_in": "r²SCAN", "starting_structure": "a calculated one, made by putting other elements into a structure from the Materials Project or the Crystallography Open Database and relaxing it with the learned potential PET-OMat"}, "ground_state": {"method": "r²SCAN", "program": "our DFT code", "energy_above_hull_meV_per_atom": 33, "magnetic_order": "none"}, "run_times": {"this_property": ["Our DFT code, r²SCAN single point with Bader charges (11 atoms, 400 k-points): 24 s on 16 vCPUs (AMD EPYC)."]}}